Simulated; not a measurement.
{"formula": "Mg3NiAg2", "space_group": "P4/mmm", "property": "magnetic moments under pressure", "method": {"name": "r²SCAN, from cells of slightly less and more volume with the shape and atoms relaxed, at 0 K", "program": "dft", "known_error": "In our tests of r²SCAN on three strongly magnetic metals, the net moment's fall with pressure was within 12% of the measured one in two of them, but three times too small in YFe₂, and in 29 crystals whose d ln m/d ln V was 1 or more, another meta-GGA found no magnetic order in half, and typically differed by a factor of two in the rest."}, "caution": "The crystal's structure or ground state is in some doubt; see the notes after the results.", "structure": {"cell": {"a": 3.139, "c": 10.109}, "sites": [["Mg", "1a", 0, 0, 0], ["Mg", "2g", 0, 0, 0.3557], ["Ni", "1d", 0.5, 0.5, 0.5], ["Ag", "2h", 0.5, 0.5, 0.1804]], "relaxed_in": "r²SCAN", "starting_structure": "a calculated one from the Alexandria database"}, "values": {"log_moment_slope_with_log_volume": 4.31, "hydrostatic_bulk_modulus_GPa": 76.7}, "ground_state": {"method": "r²SCAN", "program": "dft", "energy_above_hull_meV_per_atom": 34, "magnetic_order": "antiferromagnetic", "kind_of_order_is_decided_in_this_method": false}, "notes_on_the_results": {"notes": ["With 2% less and more volume (steps of 0.02 in ln V), and the shape and atoms relaxed, in the same magnetic order, the pressure changes by +1.60 and −1.46 GPa, which is a bulk modulus of 76.7 GPa. Each 1% of volume changes a by 0.32% and c by 0.35%.", "The integral of the spin density's size, which is 0.07 μB per atom, changes by −9.33% when squeezed and by +7.92% when stretched, so d ln m/d ln V is 4.31.", "The remaining notes are on the crystal's structure and ground state.", "The magnetic order is undecided, since the lowest states are too close to rank with confidence. DFT often gives a metal weak moments that the real one lacks, so this one's may not be real."]}, "run_times": {"this_property": ["r²SCAN relaxation in a fixed cell, 7 runs (12 atoms, 484 k-points, spin-polarised): from 15 s (1 step) to 49 s (3 steps) on 16 vCPUs, summing to 3.8 min."]}}